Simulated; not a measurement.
{"formula": "Ca2Fe2O5", "space_group": "Pnma", "property": "the elastic constants, and the bulk, shear and Young's moduli", "method": {"name": "small strains, starting from the crystal as relaxed in optB86b-vdW", "program": "VASP 6.6.1", "run_in": "optB86b-vdW", "as_run": ["VASP strained the relaxed crystal, in optB86b-vdW."], "in_general": "The cell is strained slightly along each independent direction, its atoms are relaxed, and the elastic constants are read from the stresses, in the ground state's own method and magnetic order. The moduli are Hill's means for a dense polycrystal at 0 K. They say how a perfect crystal gives at first, and nothing of when it yields or breaks. Our DFT code, VASP or ABINIT gives the forces and stresses, and our own scripts fit the constants to them. Outside our DFT code they also relax the atoms, and they correct VASP's stress for its cutoff."}, "notes": ["VASP strained the relaxed crystal, in optB86b-vdW."], "values": {"bulk_modulus_in_GPa": null, "shear_modulus_in_GPa": null, "Young's_modulus_in_GPa": null}, "structure": {"cell": {"a": 5.426, "b": 14.693, "c": 5.538}, "sites": [["Ca", "8d", 0.0322, 0.1096, 0.4828], ["Fe", "4a", 0, 0, 0], ["Fe", "4c", 0.0535, 0.25, 0.94], ["O", "4c", 0.3956, 0.25, 0.8681], ["O", "8d", 0.0282, 0.6402, 0.9223], ["O", "8d", 0.2239, 0.5192, 0.2749]], "relaxed_in": "optB86b-vdW", "starting_structure": "a measured one from the Crystallography Open Database"}, "notes_on_the_results": {"notes": ["Stiffness: no result. A strained cell's calculation didn't finish."]}, "run_times": {"this_calculation": ["The learned potential PET-OMat, finite-difference Hessian to precondition DFT's relaxation, 6 runs (36 atoms): 15 to 16 s each on 4 vCPUs (AMD EPYC), summing to 93 s.", "VASP, optB86b-vdW relaxation in a fixed cell for the elastic constants, unfinished (36 atoms, 400 k-points, spin-polarised): 5.0 h on 32 vCPUs (AMD EPYC).", "Together these used 160 vCPU-hours."]}}